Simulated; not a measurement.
{"formula": "SrMg2N2", "space_group": "P-3m1", "property": "point defect", "of": {"defect": "Li on Mg's site"}, "method": {"name": "r²SCAN supercell at one k-point, searched from several starting structures in PBEsol, corrected for its size, and set against HSE06's band edges", "program": "VASP 6.6.1, with our DFT code for the band edges and the permittivity, and pydefect 0.10.1 for the correction", "known_error": "Twenty-four acceptors' levels were 0.26 eV from measured ones on average, and mostly too deep, and localised holes were up to 0.8 eV too deep; formation energies were 0.5 eV off for Schottky and Frenkel pairs, nearly all in halides, and a like calculation of neutral oxygen vacancies was 0.8 eV off."}, "notes": ["Charges from +1 to −1 were calculated, in a supercell of 60 atoms whose images lie 9.6 Å apart. There, at one mean-value k-point, away from Γ, VASP relaxed eight defect structures with PBEsol, and then, with r²SCAN, the best at each charge that the defect held. A relaxation stops, often at its first step in the second functional, once it is predicted to gain under 4 meV more in the first or 8 meV in the second, and that gain is counted. One that runs out of steps may have up to 50 meV left. The size correction (after Kumagai and Oba) uses a static permittivity of 14.4 to 19.1 by axis.", "Aligned by the mean electrostatic potential, HSE06's valence-band top lies 0.55 eV below r²SCAN's, and its conduction-band bottom 0.06 eV below r²SCAN's, whose gap is 2.41 eV with the supercell's settings. Unless it is said below, a deep level stays put while those edges move, so its depth changes by that edge's shift.", "The remaining notes are on the crystal's structure and ground state.", "The gap in r²SCAN is typically 20 to 30% too narrow, by our tests."], "caution": "Some of these results are doubtful; see the notes after them.", "values": {"host_band_gap_eV": 2.91, "stable_charges": [0, -1], "further_charges_may_be_stable": true, "transition_levels": [{"charges": "0/-1", "above_valence_band_eV": 0.49, "below_conduction_band_eV": 2.42, "kind": "hole localised at the defect"}], "formation_energy_with_fermi_level_at_valence_band_top_eV": {"0": 1.5, "-1": 1.99}, "formation_energy_with_fermi_level_in_mid_gap_eV": 0.54, "growth_for_these_energies": {"favours_the_defect": "most", "chemical_potentials_from_elements_at_0_K_eV": {"Li": -0.41, "Mg": -0.9}, "in_equilibrium_with": ["N₂ gas at 1000 K and 1 bar", "solid Sr₂N from the Materials Project", "solid LiMgN from the Materials Project"]}, "unpaired_electrons": {"0": 1, "-1": 0}}, "structure": {"cell": {"a": 3.612, "c": 6.346}, "sites": [["Sr", "1a", 0, 0, 0], ["Mg", "2d", "1/3", "2/3", 0.3694], ["N", "2d", "1/3", "2/3", 0.7195]], "relaxed_in": "r²SCAN", "starting_structure": "a calculated one from the Materials Project"}, "ground_state": {"method": "r²SCAN", "program": "our DFT code", "energy_above_hull_meV_per_atom": 0, "magnetic_order": "none"}, "notes_on_the_results": {"notes": ["At the level (0/−1) the hole is localised on a single N (one with 1 Li, 3 Mg and 3 Sr neighbours). Its energy is taken from the orbital that it empties, in the distorted cell with that orbital filled, since r²SCAN would spread it out, and moves with the valence-band top from r²SCAN to HSE06. In our tests holes that spread this far over their neighbours came out 0.2 to 0.3 eV too deep in a cell of the usual size. It isn't known whether the defect can turn positive, since no starting structure put a second hole into the first one's distortion.", "At a charge of −1, it has 4 N at 2.21 to 2.38 Å and 3 Mg at 2.57 Å, where Mg had 4 N at 2.16 to 2.22 Å and 3 Mg at 2.66 Å. At a charge of 0 the defect has the localised hole. 52% of its orbital is on one N, with 6% on another N nearby. The first N's 3 bonds to Mg, of 2.14 to 2.18 Å, lengthen by 0.02 Å, its bond to Li, of 2.22 Å, lengthens by 0.26 Å, and its 3 bonds to Sr, of 2.66 to 2.70 Å, change by between −0.01 and +0.10 Å.", "The following capture's numbers are only for information, and aren't settled, since the carrier is loosely trapped, and in GaN such a one's emission came out 0.8 eV too low. At a charge of 0 the defect can capture an electron from the conduction-band bottom, which frees 2.42 eV. The atoms then move, by 1.3 amu^½ Å in mass-weighted distance, and give 0.45 eV to phonons, so the emission peaks at 1.97 eV. Of that relaxation, 0.20 eV is the correction for the cell's size, mostly for the ions' polarisation beyond it. The motion and its forces are only those within the cell. By the forces that set off that motion, the phonons' mean energy is 50 meV, and so the Huang–Rhys factor is 8.9. That makes the band 0.35 eV wide at half its height in the cold, and 0.41 eV at 300 K. The two states' parabolas cross 2.2 eV up, which is the classical barrier to capture without light. Any error in HSE06's gap passes into these energies.", "With the Fermi level at the valence-band top, the formation energy is 3.08 eV at a charge of +1. By these runs that charge is never stable, and in a larger cell the defect may not keep it.", "N₂ is taken as no richer than at 1000 K and 1 bar, and all else is at 0 K. With the Fermi level less than 0.92 eV below the conduction-band bottom its energy is below zero, so it would form until it had pushed the Fermi level back.", "Only the nearest neighbours are listed, so longer bonds may be left out. HSE06 often makes so wide a gap too narrow, by a few tenths of an eV or, in the widest, by over 2 eV, so levels may lie further from one edge or both than is given, and one just inside the true gap may be missed. The edges' error also passes into the formation energies of charged states, and of those with a shallow or localised carrier."]}, "run_times": {"this_property": ["Our DFT code, r²SCAN single point (5 atoms, 196 k-points): 7 s on 4 vCPUs (Intel Xeon).", "Our DFT code, HSE06 single point with band energies (5 atoms, 196 k-points, bands at 3 k-points): 18 s on 16 vCPUs (AMD EPYC).", "Our DFT code, r²SCAN single point with band energies (5 atoms, 288 k-points, bands at 4 k-points): 7 s on 4 vCPUs (Intel Xeon).", "Our DFT code, r²SCAN DFPT Γ-point phonons, permittivity and Born charges with their ground state (5 atoms, 243 k-points, further k-points of its own for the field's response): 26 s on 4 vCPUs (AMD EPYC).", "pydefect, finite-size charge corrections, 11 runs: 2 to 5 s each on 4 vCPUs (AMD EPYC), summing to 33 s.", "Its runs, timed or not, include those on the perfect crystal, and any on an element, but not those behind its hull of competing phases."]}}